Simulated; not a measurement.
{"formula": "C16H12N4O22Rb2U", "space_group": "P-1", "property": "orbital make-up of the electronic states", "method": {"name": "r²SCAN+U (U = 1 eV on uranium), with Löwdin's projections of the states", "program": "dft", "known_error": "We haven't tested it with a U on an f shell, and without a U another choice of orbitals often changes a share by 10 to 60% of itself, and typically moves a centre by 0.1 eV, or by 0.3 for an early metal's d and 0.7 for a metal's p."}, "notes": ["The DFT code projects the states on free atoms' orbitals, made orthogonal by Löwdin's method, and our own script averages over energy, so counts and shares are approximate.", "A shell's centre is the mean energy of the middle 80% of its filled states, over all its element's atoms, and its marks are the means around their 10% and 90% points. Its count includes its share of the bonds, so a formally empty shell has one too.", "What a shell has below the lowest energy that is counted, as in the 2s bands of N, O and F, is left out, so its count can be short.", "Energies are from the valence-band top, and states are counted down to −12 eV, or −17 for Rb 4p. A shell may have gaps between its marks, so its centre is a mean and needn't be a level. Weight in a distant band can pull a mark far out, and the centre too.", "The U lowers the filled states of the shell that it acts on and raises the empty ones, so these figures depend on its size.", "In reality the 5f states of U are much changed by spin–orbit coupling and by correlation, which are left out, so their figures are only a rough guide.", "The shares of the highest filled and the lowest empty state are means over any states that are degenerate with them. Those within 0.3 eV can differ, since a flatter band nearby can outweigh that state.", "The rest of the states lies in shells that aren't named, such as most elements' outer s, or in no orbital, as between the atoms. Most metals' empty p shells aren't projected on, so their neighbours' counts and shares take in part of that weight.", "The d shell of U is wide enough to take in part of the neighbours' states, so its weight in the filled states can be too high.", "These states are calculated without spin–orbit coupling, which would split Rb 4p.", "The remaining notes are on the crystal's structure and ground state.", "In our tests on UO₂, CeO₂ and CeF₃, the gap in r²SCAN+U was about 1 to 3 eV too narrow (against the measured gaps in Chen and Kaltsoyannis, J. Phys. Chem. C 126, 11426, 2022; Lukens et al., Chemical Science, 2023; and Itoh et al., Journal of Luminescence, 2009).", "With spin–orbit coupling a gap in r²SCAN+U is usually too narrow, so it needn't be nearer the real one than the gap without."], "values": {"filled_shells": {"Rb 4p": {"electrons_per_atom": 6.0, "centre_eV": -8.15, "lower_mark_eV": -8.3, "upper_mark_eV": -7.5}, "U 6d": {"electrons_per_atom": 1.7, "centre_eV": -3.39, "lower_mark_eV": -6.4, "upper_mark_eV": -1.5}, "U 5f": {"electrons_per_atom": 2.6, "centre_eV": -1.77, "lower_mark_eV": -3.6, "upper_mark_eV": -0.6}, "C 2p": {"electrons_per_atom": 2.0, "centre_eV": -5.46, "lower_mark_eV": -9.2, "upper_mark_eV": -1.1}, "O 2p": {"electrons_per_atom": 4.7, "centre_eV": -3.08, "lower_mark_eV": -7.2, "upper_mark_eV": -0.5}, "N 2p": {"electrons_per_atom": 3.3, "centre_eV": -3.88, "lower_mark_eV": -8.3, "upper_mark_eV": -1.0}, "H 1s": {"electrons_per_atom": 0.4, "centre_eV": -7.04, "lower_mark_eV": -9.6, "upper_mark_eV": -3.9}}, "shares_within_0.3_eV_of_the_valence_band_top_percent": {"O 2p": 71, "C 2p": 13, "N 2p": 9, "U 5f": 1, "U 6d": 1, "the rest": 5}, "shares_within_0.3_eV_of_the_conduction_band_bottom_percent": {"U 5f": 91, "C 2p": 3, "N 2p": 2, "O 2p": 2, "the rest": 1}, "shares_of_the_highest_filled_state_percent": {"O 2p": 53, "N 2p": 21, "C 2p": 16, "U 5f": 2, "the rest": 8}, "shares_of_the_lowest_empty_state_percent": {"U 5f": 82, "N 2p": 8, "C 2p": 7, "O 2p": 2, "the rest": 1}}, "structure": {"cell": {"a": 8.191, "b": 8.743, "c": 10.411, "alpha": 109.5, "beta": 108.27, "gamma": 88.86}, "sites": [["Rb", "2i", 0.0595, 0.2681, 0.4896], ["U", "1a", 0, 0, 0], ["C", "2i", 0.1603, 0.6546, 0.8261], ["C", "2i", 0.1796, 0.9088, 0.3075], ["C", "2i", 0.1875, 0.6243, 0.9649], ["C", "2i", 0.2072, 0.754, 0.2013], ["C", "2i", 0.2509, 0.4871, 0.9971], ["C", "2i", 0.265, 0.3323, 0.8825], ["C", "2i", 0.2759, 0.6188, 0.2334], ["C", "2i", 0.3227, 0.6113, 0.3828], ["O", "2i", 0.0876, 0.7823, 0.8204], ["O", "2i", 0.1235, 0.0166, 0.2527], ["O", "2i", 0.1398, 0.265, 0.778], ["O", "2i", 0.1902, 0.1179, 0.0296], ["O", "2i", 0.217, 0.5631, 0.733], ["O", "2i", 0.211, 0.9209, 0.4354], ["O", "2i", 0.2196, 0.5474, 0.4164], ["O", "2i", 0.4186, 0.2814, 0.9102], ["O", "2i", 0.4522, 0.0302, 0.714], ["O", "2i", 0.4804, 0.6729, 0.4641], ["O", "2i", 0.4924, 0.7166, 0.7225], ["N", "2i", 0.1638, 0.7533, 0.0673], ["N", "2i", 0.2953, 0.4861, 0.1315], ["H", "2i", 0.37, 0.0006, 0.6168], ["H", "2i", 0.4134, 0.3093, 0.2053], ["H", "2i", 0.4209, 0.1744, 0.829], ["H", "2i", 0.3879, 0.6568, 0.7164], ["H", "2i", 0.471, 0.9283, 0.7336], ["H", "2i", 0.4967, 0.678, 0.5668]], "relaxed_in": "r²SCAN+U (U = 1 eV on uranium)", "starting_structure": "a measured one from the Crystallography Open Database"}, "ground_state": {"method": "r²SCAN+U", "program": "dft", "energy_above_hull_meV_per_atom": 136, "magnetic_order": "none"}, "notes_on_the_results": {"notes": ["The highest energy at which Rb 4p holds most of the states is −8.01 eV, and the next band begins 0.15 eV above that."]}, "run_times": {"this_property": ["r²SCAN+U single point with density of states (57 atoms, 36 k-points, 294-point k-mesh for the density of states): 9.8 min on 16 vCPUs (Intel Xeon)."]}}